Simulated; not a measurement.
{"formula": "La2CoAuN", "space_group": "P4/mmm", "property": "Mössbauer parameters", "of": {"nucleus": "197Au"}, "method": {"name": "r²SCAN", "program": "dft", "known_error": "Those of linear gold(I) were 11 to 38% too small, and those of square-planar gold(III) up to 1.9 mm/s off, most of all where the measured one is near zero. These runs use the DFT code's usual PAW data, as the ground state did."}, "notes": ["The hyperfine field rests on the calculated magnetic order, leaves out its orbital and dipolar parts, which can be as large, and isn't given as a value. It has hardly been tested at this nucleus, and may be several times off.", "Spin–orbit coupling is left out, which can move the gradients at and beside Au. In our tests it moved some heavy elements' by next to nothing, and Bi's in Bi₂Se₃ by over half.", "The gradients are those of the magnetic state, whose order, uneven filling of the orbitals or slight distortion can give a site a gradient or an asymmetry that the structure's symmetry forbids.", "The line was fitted to shifts from −1.47 to +2.45 mm/s, so one outside that range may be further off.", "The remaining notes are on the crystal's structure and ground state.", "r²SCAN can give a metal moments that are too large, or that the real one lacks, and can choose the wrong order.", "r²SCAN puts the magnetic metals Cr, Fe and Co too low in energy beside many of their compounds, so this crystal's energy above the hull may be too high."], "values": {"sites": {"Au": {"isomer_shift_mm_per_s": null, "quadrupole_splitting_mm_per_s": -0.46, "Vzz_1e21_V_per_m2": -4.3, "asymmetry": 0.06, "Vzz_axis": "at right angles to c", "contact_hyperfine_field_T": null}}}, "structure": {"cell": {"a": 5.272, "c": 3.682}, "sites": [["La", "2e", 0, 0.5, 0.5], ["Co", "1a", 0, 0, 0], ["Au", "1c", 0.5, 0.5, 0], ["N", "1b", 0, 0, 0.5]], "relaxed_in": "r²SCAN", "starting_structure": "a calculated one from the Alexandria database"}, "ground_state": {"method": "r²SCAN", "program": "dft", "energy_above_hull_meV_per_atom": 109, "magnetic_order": "antiferromagnetic"}, "notes_on_the_results": {"notes": ["The parameters are for atoms at rest. Velocities are for the γ ray of 77.3 keV. The splitting has the sign of eQVzz, for the ground level's tabulated quadrupole moment Q of +547 mb (Stone, IAEA, INDC(NDS)-0833, 2021).", "At Au the isomer shift comes out as +7.16 mm/s.", "At Au, a coarser mesh of k-points changes the quadrupole splitting by 0.03 mm/s.", "At Au the calculation gives a contact hyperfine field of zero.", "By Löwdin's projections in the DFT code, Au's d orbitals hold 9.59 electrons, and dxy + dx²−y² − (dxz + dyz)/2 − dz² is 0.00, with z along the axis of Vzz. These counts move charge from anions to cations, so they compare only between sites with like neighbours, and to about 0.03 electron. A positive imbalance makes Vzz more positive, but uneven p orbitals, which aren't counted, often outweigh it.", "The isomer shift is against a source in Pt, from the density at the nucleus by a straight line that is fitted to the measured shifts of 12 sites. It misses those by nearly a fifth of their range, so the shift isn't given as a value."]}, "run_times": {"this_property": ["r²SCAN single point with electric field gradients (10 atoms, 1,980 k-points, spin-polarised): 3.8 min on 16 vCPUs (Intel Xeon).", "r²SCAN single point with electric field gradients on a coarser k-mesh as a check (10 atoms, 900 k-points, spin-polarised): 2.1 min on 16 vCPUs (Intel Xeon).", "r²SCAN single point (10 atoms, 420 k-points, spin-polarised): 39 s on 16 vCPUs (AMD EPYC).", "Together these used 1.8 vCPU-hours."]}}